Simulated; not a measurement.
{"formula": "AlPO4", "space_group": "P6_222", "property": "point defect", "of": {"defect": "Al vacancy"}, "method": {"name": "r²SCAN supercell at one k-point, searched from several starting structures in PBEsol, corrected for its size, and set against HSE06's band edges", "program": "VASP 6.6.1, with our DFT code for the band edges and the permittivity, and pydefect 0.10.1 for the correction"}, "notes": ["Each charge's spin was chosen at a k-point that splits degenerate levels, and in PBEsol unless another came close there, so a higher one may be the true one. Only the nearest neighbours are listed, so longer bonds may be left out.", "The remaining notes are on the crystal's structure and ground state.", "A real form can lie above another if it is made at high pressure or temperature. DFT can also misrank two forms, as r²SCAN puts rutile above anatase, and hcp Co above bcc.", "The gap in r²SCAN is typically 20 to 30% too narrow, by our tests."], "caution": "Some of these results are doubtful; see the notes after them.", "structure": {"cell": {"a": 5.122, "c": 11.27}, "sites": [["Al", "3c", 0.5, 0, 0], ["P", "3d", 0.5, 0, 0.5], ["O", "12k", 0.1939, 0.4203, 0.2441]], "relaxed_in": "r²SCAN", "starting_structure": "a measured one from the Crystallography Open Database"}, "values": {"stable_charges": null, "transition_levels": null, "formation_energy_with_fermi_level_at_valence_band_top_eV": null, "formation_energy_with_fermi_level_in_mid_gap_eV": null}, "ground_state": {"method": "r²SCAN", "program": "our DFT code", "energy_above_hull_meV_per_atom": 14, "magnetic_order": "none"}, "notes_on_the_results": {"notes": ["By its imaginary polar vibration the perfect crystal would distort at 0 K, and these numbers are for the undistorted form.", "Charges from +1 to −3 were calculated, in a supercell of 72 atoms whose images lie 10.2 Å apart. There, at one mean-value k-point, away from Γ, VASP relaxed 33 defect structures with PBEsol, and then, with r²SCAN, the best at each charge that the defect held. A relaxation stops, often at its first step in the second functional, once it is predicted to gain under 4 meV more in the first or 8 meV in the second, and that gain is counted. One that runs out of steps may have up to 50 meV left. The size correction (after Kumagai and Oba) uses a static permittivity taken as 4.4. In our DFT code's perturbation theory with r²SCAN a polar vibration is imaginary, at 64i cm⁻¹, so the crystal has no static permittivity of its own, and that vibration is taken as real and very soft.", "The band edges are HSE06's, by our DFT code, 7.4 eV apart. Aligned by the mean electrostatic potential, HSE06's valence-band top lies 0.87 eV below r²SCAN's, and its conduction-band bottom 0.32 eV above r²SCAN's, whose gap is 6.23 eV with the supercell's settings. Unless it is said below, a deep level stays put while those edges move, so its depth changes by that edge's shift.", "The defect's levels aren't settled, since the perfect crystal itself gains by the distortion that the defect sets off.", "What follows is what came out all the same, and none of it is settled. Started from the distortion around one of the defect's states, the perfect supercell falls by 0.18 eV in PBEsol, and each state's energy may hold a gain of that kind. As the Fermi level rises through the gap, the defect's charge goes from +1 to 0, then −2, then −3. (+1/0) lies 1.22 eV above the valence-band top and 6.20 eV below the conduction-band bottom. (0/−2) isn't settled: it comes out 2.17 eV above the valence-band top and 5.25 eV below the conduction-band bottom, but would move towards the trapped hole's level by as much as that one is too deep, divided by its change of charge. The crossing (0/−3) doesn't depend on that, and lies 3.13 eV above the valence-band top. (−2/−3) lies 5.06 eV above the valence-band top and 2.36 eV below the conduction-band bottom: its hole traps itself on a single O (one with 1 P neighbour). That comes from the closed shell's own orbital, counted from the band edge, which avoids the self-interaction that spreads such a carrier. This level moves with that edge, so HSE06's shift is no part of its depth.", "At a charge of −3, one O atom nearby moves 1.6 Å, and then has 1 P at 1.51 Å and 1 Al at 1.96 Å, while 5 other O atoms move 0.8 to 1.0 Å. At a charge of 0, with one unpaired electron and 80% of the atoms' spin on two O, its 4 nearest O (at first 1.73 Å away) move about 0.05 Å inwards, and two O have formed a bond of 1.50 Å. At a charge of +1, its 4 nearest O (at first 1.73 Å away) move about 0.15 Å inwards, and 4 atoms have between them formed 2 O–O bonds of 1.51 Å. At a charge of −2 the defect has the trapped hole. 83% of its orbital is on one O, with 12% on another O nearby. The first O's bond to P, of 1.46 Å, lengthens by 0.10 Å. Farther out, one O at 2.51 Å moves most, by 0.28 Å.", "Formation energy, not settled: 4.08 eV with the Fermi level in mid-gap (5.93 eV at the valence-band top and −5.71 eV at the conduction-band bottom), under the conditions of growth that favour the defect most, with a chemical potential, counted from the element at 0 K, of −7.37 eV for Al, in equilibrium with O₂ gas at 1000 K and 1 bar and solid AlP₃O₉ from the Materials Project. Under the conditions that favour it least, it costs 4.38 eV more. Where the energy is below zero, the defect would form until it had moved the Fermi level.", "At a charge of 0 the defect can capture an electron from the conduction-band bottom, which frees 4.89 eV. Its luminescence isn't settled, since its levels aren't, so these numbers are only for information. The atoms then move, by 7.5 amu^½ Å in mass-weighted distance, and give 3.87 eV to phonons, so the emission peaks at 1.02 eV. Of that relaxation, 0.36 eV is the correction for the cell's size, mostly for the ions' polarisation beyond it. The motion and its forces are only those within the cell. By the forces that set off that motion, the phonons' mean energy is 99 meV, and so the Huang–Rhys factor is 39. That makes the band 1.46 eV wide at half its height in the cold, and 1.49 eV at 300 K. The two states' parabolas cross 0.07 eV up, which is the classical barrier to capture without light. Any error in HSE06's gap passes into these energies. This capture is at the level (0/−1), 2.53 eV above the valence-band top and 4.89 eV below the conduction-band bottom. That isn't among the levels above, since the state at a charge of −1 misses being stable by 0.36 eV where it comes nearest. In that state, with two unpaired electrons and 85% of the atoms' spin on four O, its 4 nearest O (at first 1.73 Å away) move about 0.05 Å inwards.", "At a charge of +1 and −1 at least one starting structure didn't settle, or rearranged the whole cell, and is left out. At a charge of −1 or above, the vacancy's holes can bond the anions around it in many ways. So further starting structures brought those anions together, or moved one towards the empty site. The most promising new structures, if any, were also relaxed in r²SCAN, and count where it finds them clearly lower. A still lower one isn't ruled out. The spin isn't settled, since with three unpaired electrons the charge of 0 lies only about 0.04 eV higher than with one.", "The remaining notes are on the crystal's structure and ground state.", "Its volume ends 5% larger than in the measured structure from which it began, which is beyond the usual error.", "The crystal lies 14 meV per atom above another structure of this formula, a measured one (COD 9010367) in space group P3_121."], "on_the_method": {"known_error": "This sort of defect wasn't checked systematically, but donors' levels deeper than 0.1 eV were 0.4 eV from measured ones on average, and anion vacancies' 0.6 eV; formation energies were 0.5 eV off for Schottky and Frenkel pairs, nearly all in halides, and a like calculation of neutral oxygen vacancies was 0.8 eV off."}}, "run_times": {"this_property": ["Our DFT code, r²SCAN single point (18 atoms, 50 k-points): 6 s on 4 vCPUs (AMD EPYC 9R45).", "Our DFT code, HSE06 single point with band energies (18 atoms, 32 k-points, bands at 2 k-points): 33 s on 16 vCPUs (AMD EPYC).", "Our DFT code, r²SCAN single point with band energies (18 atoms, 108 k-points, bands at 4 k-points): 13 s on 4 vCPUs (AMD EPYC).", "Our DFT code, r²SCAN DFPT Γ-point phonons, permittivity and Born charges with their ground state (18 atoms, 50 k-points, further k-points of its own for the field's response): 21 s on 16 vCPUs (AMD EPYC).", "pydefect, finite-size charge corrections, 42 runs: 2 to 3 s each on 4 vCPUs, summing to 91 s.", "Its runs, timed or not, include those on the perfect crystal, and any on an element, but not those behind its hull of competing phases."]}}